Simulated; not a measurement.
{"formula": "Al8Si", "space_group": "I4/mmm", "property": "relaxed structure and formation energy", "method": {"name": "r²SCAN", "program": "dft", "known_error": "On alloys and other crystals with few anions or none in our tests, it missed measured formation enthalpies by 0.05 eV per atom and volumes by 1.5% on average. Its competing phases and elements may have used one too. Put on one zero, their energies agreed within 0.13 meV per atom in nine of ten, but about one magnetic run in fifty ended in another state."}, "notes": ["A learned potential took the relaxation's first steps, and DFT finished it. No distortion of lower symmetry was looked for, except any that an order of spins or orbitals brings, so the crystal may be unstable against one.", "The hull is built from a list of measured and predicted phases of these elements, in the same method. Most of those were relaxed by a learned potential and then loosely by DFT, which in a few left the potential's cell as it was.", "The states at the Fermi level are averaged over about 0.1 eV.", "A label such as Al1 counts that element's sites, in the structure's order.", "The formation energy is relative to fcc Al and diamond Si.", "Our list of phases has no other structure of this formula, so none was compared."], "values": {"formation_energy_eV_per_atom": 0.064, "energy_above_hull_meV_per_atom": 64, "cohesive_energy_eV_per_atom": 3.65, "band_gap_eV": 0.0, "states_at_fermi_level_per_eV_per_atom": 0.38, "unenhanced_sommerfeld_coefficient_mJ_per_K2_per_mol_of_atoms": 0.9, "density_g_per_cm3": 2.88, "volume_Å3_per_atom": 15.64, "magnetic_order": "none", "dimensions_of_bonding": 3, "is_polar": false, "nearest_neighbours_Å": {"Al–Al": 2.79, "Al–Si": 2.79}, "neighbours": {"Al1": "10 Al (2 at 2.79, 6 at 2.81 and 2 at 2.82 Å) and 2 Si at 2.80 Å [cuboctahedron]", "Al2": "1 Si at 2.79 Å and 11 Al (6 at 2.81 and 5 at 2.82 Å) [cuboctahedron]", "Si": "12 Al (4 at 2.79 and 8 at 2.80 Å) [cuboctahedron]"}, "shortest_distances_of_other_pairs_Å": {"Si–Si": 3.99}, "lowest_mixture_of_other_formulas": [{"formula": "Al", "share_of_atoms": 0.889}, {"formula": "Si", "share_of_atoms": 0.111}], "energy_above_that_mixture_meV_per_atom": 64}, "structure": {"cell": {"a": 8.403, "c": 3.987}, "sites": [["Al", "8h", 0.3341, 0.3341, 0], ["Al", "8i", 0.3322, 0, 0], ["Si", "2a", 0, 0, 0]], "relaxed_in": "r²SCAN", "before_relaxation": {"source": "a calculated one from the Alexandria database", "space_group": "I4/mmm", "cell": {"a": 8.542, "c": 3.996}, "sites": [["Al", "8h", 0.3346, 0.3346, 0], ["Al", "8i", 0.3316, 0, 0], ["Si", "2a", 0, 0, 0]]}}, "notes_on_the_results": {"notes": ["The relaxed crystal is itself among the listed phases, one from Alexandria.", "No moments survive from a start with parallel spins."]}, "run_times": {"relaxation_and_ground_state": ["The learned potential PET-MAD, first guess at the structure, which DFT may not use (9 atoms): 13 s on 4 vCPUs (AMD EPYC).", "r²SCAN single point, 3 runs (9 atoms): from 5 s (320 k-points, light settings) to 8 s (320 k-points, spin-polarised, light settings) on 4 vCPUs (AMD EPYC), summing to 19 s.", "r²SCAN relaxation (9 atoms, 320 k-points, 6 steps): 9 s on 4 vCPUs (AMD EPYC).", "r²SCAN relaxation (9 atoms, 648 k-points, 4 steps): 6 s on 16 vCPUs (AMD EPYC).", "r²SCAN single point with band energies (9 atoms, 320 k-points, bands at 150 k-points): 10 s on 4 vCPUs (AMD EPYC).", "Together these used 5.0 vCPU-minutes."]}}